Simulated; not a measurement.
{"formula": "MgO", "space_group": "Fm-3m", "property": "point defect", "of": {"defect": "interstitial Cu"}, "method": {"name": "r²SCAN supercell at one k-point, searched from several starting structures in PBEsol, relaxed in VASP, given its energies by single points in our DFT code, corrected for its size, and set against HSE06's band edges, with VASP's changes of energy in a larger supercell of 160 atoms", "program": "VASP 6.6.1 for the supercells' structures, with our DFT code for their energies, our DFT code for the band edges and the permittivity, and pydefect 0.10.1 for the correction", "known_error": "Twenty-nine levels of Ti to Cu, nearly all in tetrahedral semiconductors, were 0.2 eV from measured ones on average, but both in gaps of over 3.5 eV were 0.8 too high; formation energies were 0.5 eV off for Schottky and Frenkel pairs, nearly all in halides, and a like calculation of neutral oxygen vacancies was 0.8 eV off; those tests had no larger supercell. All those tests but the oxygen vacancies' had VASP's energies for the supercells, and not our DFT code's. The cells weren't relaxed again in our DFT code, which would usually change the energies only slightly. A capture's relaxation and emission peak are more sensitive to that."}, "notes": ["Charges from +3 to −1 were calculated, in a supercell of 78 atoms whose images lie 9.9 Å apart. There, at one mean-value k-point, away from Γ, VASP relaxed nine defect structures with PBEsol, and then, with r²SCAN, the best at each charge that the defect held. A relaxation stops, often at its first step in the second functional, once it is predicted to gain under 4 meV more in the first or 8 meV in the second, and that gain is counted. One that runs out of steps may have up to 50 meV left. The size correction (after Kumagai and Oba) uses a static permittivity of 9.8.", "Where Cu has a partly filled d or f shell, its levels are less sure, since r²SCAN misplaces such a shell.", "The remaining notes are on the crystal's structure and ground state.", "The gap in r²SCAN is typically 20 to 30% too narrow, by our tests."], "caution": "Some of these results are doubtful; see the notes after them.", "values": {"host_band_gap_eV": 6.54, "stable_charges": [2, 1, 0], "further_charges_may_be_stable": true, "transition_levels": [{"charges": "+2/+1", "above_valence_band_eV": 1.22, "below_conduction_band_eV": 5.33}, {"charges": "+1/0", "above_valence_band_eV": null, "below_conduction_band_eV": null}], "formation_energy_with_fermi_level_at_valence_band_top_eV": {"+2": 2.42, "+1": 3.63, "0": null}, "formation_energy_with_fermi_level_in_mid_gap_eV": 6.91, "growth_for_these_energies": {"favours_the_defect": "most", "chemical_potentials_from_elements_at_0_K_eV": {"Cu": 0.0}, "in_equilibrium_with": ["elemental Cu"]}, "unpaired_electrons": {"+2": 1, "+1": 0, "0": 1}, "capture_of_a_carrier": {"charge_before": 2, "captures": "electron", "zero_phonon_line_eV": 5.33, "relaxation_energy_eV": 1.2, "mean_phonon_energy_meV": 80, "huang_rhys_factor": 14.9, "classical_barrier_to_nonradiative_capture_eV": 3.57, "emission_peak_if_radiative_eV": 4.13, "emission_width_at_300_K_eV": 0.76}}, "structure": {"cell": {"a": 4.204}, "sites": [["Mg", "4a", 0, 0, 0], ["O", "4b", 0.5, 0.5, 0.5]], "relaxed_in": "r²SCAN", "starting_structure": "a measured one from the Crystallography Open Database"}, "ground_state": {"method": "r²SCAN", "program": "our DFT code", "energy_above_hull_meV_per_atom": 0, "magnetic_order": "none"}, "notes_on_the_results": {"notes": ["Aligned by the mean electrostatic potential, HSE06's valence-band top lies 0.84 eV below r²SCAN's, and its conduction-band bottom 0.04 eV above r²SCAN's, whose gap is 5.66 eV with the supercell's settings. Unless it is said below, a deep level stays put while those edges move, so its depth changes by that edge's shift.", "The formation energies and levels are from single points in our DFT code with r²SCAN, at the same k-point, on the structures that VASP relaxed: the perfect cell's and the defect's at charges of +3, +2, +1, 0 and −1, and also as the trapped electron distorts it. The elements' energies are our DFT code's too, as the chemical potentials are. The structures, the spins, the orbitals that decide which states count, the changes in the larger supercell and the relaxation that follows a capture are VASP's. So are r²SCAN's own gap and band edges above.", "With r²SCAN, VASP also relaxed the states that are stable or nearly so in a larger supercell, of 160 atoms whose images lie 12.6 Å apart, and corrected them likewise. That changed their energies by −0.21 eV at +2, −0.07 eV at +1 and −0.07 eV at 0 with the electron trapped. The results include those changes, while the structures, the relaxation that follows a capture and the energy of any state that wasn't run there are the first cell's. Counting from the valence-band top, the first cell alone gave (+2/+1) at 1.08 eV; (+1/0) at 5.53 eV. Not all of that is settled. A still larger cell might move (+2/+1) by up to as much again, either way.", "Not every state passed its checks in the larger supercell: at a charge of +3, a carrier that was held in the first cell didn't stay localised there. So that cell gives no settled energy at a charge of +3. Any figure for that charge is only rough, and takes its change from the nearest states that passed, as −0.21 eV at +3.", "It isn't known whether the defect can turn negative.", "At a charge of +1, it has 4 O at 1.95 Å and 4 Mg at 2.19 Å. At a charge of +2, with one unpaired electron and 49% of the atoms' spin on one Cu, it has 4 O at 1.85 to 1.91 Å and 2 Mg at 2.22 Å. At a charge of 0 the defect has the localised electron. 25% of its orbital is on one Cu, with 39% in all on four O nearby. The Cu's 4 bonds to O, of 1.95 Å, lengthen by 0.11 Å.", "At a charge of +2 the defect can capture an electron from the conduction-band bottom, which frees 5.33 eV. The atoms then move, and give 1.20 eV to phonons, so the emission peaks at 4.13 eV. Of that relaxation, 0.52 eV is the correction for the cell's size, mostly for the ions' polarisation beyond it. The motion and its forces are only those within the cell. By the forces that set off that motion, the phonons' mean energy is 80 meV, and so the Huang–Rhys factor is 15. That makes the band 0.73 eV wide at half its height in the cold, and 0.76 eV at 300 K. The two states' parabolas cross 3.6 eV up, which is the classical barrier to capture without light. Any error in HSE06's gap passes into these energies. Stiff modes rule the phonons' mean energy, so the Huang–Rhys factor is a lower bound. This isn't the light of a transition within Cu's own d or f shells, which wasn't calculated. In our tests in GaN, this method's emission peaks were 0.15 to 0.9 eV too low.", "This method gives each carrier all of its band edge's move from r²SCAN to HSE06, or none of it, though a carrier may really take a part. Carriers that several atoms near the defect share, or that spread widely only in the larger supercell, are given none, which may leave the calculated state too low at a charge of +3 and +2. So the energy at a charge of +3 turns on that, and isn't settled.", "At a charge of 0 the electron settles deeply on Cu, whose empty levels r²SCAN may put far too low, so that charge's energy and levels aren't settled.", "These numbers aren't settled, and are only for information. With the Fermi level at the valence-band top, the formation energy came out at 2.56 eV at a charge of +3 and 9.17 eV at 0. A localised carrier's energy is from an orbital of the distorted cell without it, and moves with its band edge from r²SCAN to HSE06. Counted from the valence-band top, the runs put the level (+1/0) at 5.54 eV.", "With the Fermi level at the valence-band top, the formation energy is 16.90 eV at a charge of −1. By these runs that charge is never stable, and in a larger cell the defect may not keep it.", "Each charge's spin was chosen at a k-point that splits degenerate levels, and in PBEsol unless another came close there, so a higher one may be the true one. Only its likeliest places were calculated, so a lower one may have been missed. Only the nearest neighbours are listed, so longer bonds may be left out. HSE06 often makes so wide a gap too narrow, by a few tenths of an eV or, in the widest, by over 2 eV, so levels may lie further from one edge or both than is given, and one just inside the true gap may be missed. The edges' error also passes into the formation energies of charged states, and of those with a shallow or localised carrier.", "The remaining notes are on the crystal's structure and ground state.", "Learned potentials relaxed some other structures of this formula and put them higher, and DFT didn't calculate them, so one may still be lower."]}, "run_times": {"this_property": ["Our DFT code, r²SCAN single point, 8 runs: from 4 s (2 atoms, 8×8×8 k-mesh) to 58 s (79 atoms, 1 k-point, spin-polarised, charged cell) on 4 vCPUs (Intel Xeon), summing to 3.6 min.", "Our DFT code, HSE06 single point (2 atoms, 7×7×7 k-mesh): 2 s on 16 vCPUs (Intel Xeon).", "Our DFT code, r²SCAN single point with band energies, 2 runs (2 atoms, 10×10×10 k-mesh): 4 s (bands at 49 k-points) and 6 s (bands at 4 k-points) on 4 vCPUs (Intel Xeon).", "Our DFT code, r²SCAN DFPT Γ-point phonons, permittivity and Born charges with their ground state (2 atoms, 8×8×8 k-mesh, further k-points of its own for the field's response): 7 s on 4 vCPUs (Intel Xeon).", "pydefect, finite-size charge corrections, 23 runs: 1 to 6 s each on 4 vCPUs, summing to 55 s.", "Its runs, timed or not, include those on the perfect crystal, and any on an element, but not those behind its hull of competing phases."]}}